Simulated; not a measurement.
{"formula": "UN2", "space_group": "Fm-3m", "property": "orbital make-up of the electronic states", "method": {"name": "r²SCAN, with Löwdin's projections of the states", "program": "our DFT code", "known_error": "In our tests on 61 crystals, our DFT code and VASP agreed within 0.05 eV on a centre and 1 point on a share nine times in ten, but another choice of orbitals often changes a share by 10 to 60% of itself, and typically moves a centre by 0.1 eV, or by 0.3 for an early metal's d and 0.7 for a metal's p."}, "notes": ["Our DFT code projects the states on free atoms' orbitals, made orthogonal by Löwdin's method, and our own script averages over energy, so counts and shares are approximate.", "A shell's centre is the mean energy of the middle 80% of its filled states, over all its element's atoms, and its marks are the means around their 10% and 90% points. Its count includes its share of the bonds, so a formally empty shell has one too.", "What a shell has below the lowest energy that is counted, as in the 2s bands of N, O and F, is left out, so its count can be short.", "Energies are from the valence-band top, and states are counted down to −12 eV. A shell may have gaps between its marks, so its centre is a mean and needn't be a level. Weight in a distant band can pull a mark far out, and the centre too.", "In reality the 5f states of U are much changed by spin–orbit coupling and by correlation, which are left out, so their figures are only a rough guide.", "The shares of the highest filled and the lowest empty state are means over any states that are degenerate with them. Those within 0.3 eV can differ, since a flatter band nearby can outweigh that state.", "The rest of the states lies in shells that aren't named, such as most elements' outer s, or in no orbital, as between the atoms. Most metals' empty p shells aren't projected on, so their neighbours' counts and shares take in part of that weight.", "The d shell of U is wide enough to take in part of the neighbours' states, so its weight in the filled states can be too high.", "The remaining notes are on the crystal's structure and ground state.", "In our tests against measurement, r²SCAN bound U₂N₃ too strongly, by 0.12 to 0.15 eV per atom, though it had UN's formation energy right."], "structure": {"cell": {"a": 5.264}, "sites": [["U", "4a", 0, 0, 0], ["N", "8c", 0.25, 0.25, 0.25]], "relaxed_in": "r²SCAN", "starting_structure": "a measured one from the Crystallography Open Database"}, "values": {"filled_shells": {"U 6d": {"electrons_per_atom": 1.8, "centre_eV": -3.79, "lower_mark_eV": -7.2, "upper_mark_eV": -1.8}, "U 5f": {"electrons_per_atom": 2.6, "centre_eV": -1.83, "lower_mark_eV": -3.6, "upper_mark_eV": -0.5}, "N 2p": {"electrons_per_atom": 3.6, "centre_eV": -2.61, "lower_mark_eV": -4.5, "upper_mark_eV": -0.6}}, "shares_within_0.3_eV_of_the_valence_band_top_percent": {"N 2p": 65, "U 5f": 27, "U 6d": 4, "the rest": 4}, "shares_within_0.3_eV_of_the_conduction_band_bottom_percent": {"U 5f": 94, "U 6d": 4, "N 2p": 2}, "shares_of_the_highest_filled_state_percent": {"N 2p": 62, "U 5f": 31, "U 6d": 3, "the rest": 3}, "shares_of_the_lowest_empty_state_percent": {"U 5f": 99, "the rest": 1}}, "ground_state": {"method": "r²SCAN", "program": "our DFT code", "energy_above_hull_meV_per_atom": 0, "magnetic_order": "none"}, "notes_on_the_results": {"notes": ["The remaining notes are on the crystal's structure and ground state.", "At its size, the gap in r²SCAN is typically 20 to 40% too narrow, by our tests, and can be under half the real one."]}, "run_times": {"this_property": ["Our DFT code, r²SCAN single point with density of states (3 atoms, 10×10×10 k-mesh, 18×18×18 k-mesh for the density of states): 6 s on 4 vCPUs (AMD EPYC)."]}}